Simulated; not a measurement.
{"formula": "Sr2La2Mn4O11", "space_group": "I4/mmm", "property": "band gap", "method": {"name": "HSE06, without phonons or spin–orbit coupling", "program": "dft", "known_error": "In our tests on 44 magnetic insulators of 3d metals, HSE06 missed the measured gap, mostly an edge of absorption, by 0.7 eV on average, and was usually too wide."}, "notes": ["Whether the gap is direct is judged in the zone of the magnetic cell, which is twice as large as the crystal's primitive cell and folds its bands.", "HSE06 can hold up moments and open a false gap in a compound that is really a metal, as many with one d electron or a mixed valence are.", "The remaining notes are on the crystal's structure and ground state.", "r²SCAN+U can choose the wrong magnetic order, or give one to a crystal that really has none."], "caution": "The crystal's structure or ground state is in some doubt; see the notes after the results.", "structure": {"cell": {"a": 5.562, "c": 15.217}, "sites": [["Sr", "4c", 0, 0.5, 0], ["La", "4d", 0, 0.5, 0.25], ["Mn", "4e", 0, 0, 0.1204], ["Mn", "4e", 0, 0, 0.373], ["O", "2a", 0, 0, 0], ["O", "4e", 0, 0, 0.2421], ["O", "16m", 0.2415, 0.2415, 0.3756]], "relaxed_in": "r²SCAN+U (U = 1.7 eV on Mn)", "starting_structure": "a calculated one from the Alexandria database"}, "values": {"band_gap_eV": 1.02, "gap_type": "indirect", "least_direct_gap_eV": 1.67, "sizes_of_the_largest_moments_within_atomic_spheres_μB": {"Mn": 3.22}}, "ground_state": {"method": "r²SCAN+U", "program": "dft", "energy_above_hull_meV_per_atom": 46, "band_gap_eV": 0.0, "magnetic_order": "antiferromagnetic"}, "notes_on_the_results": {"notes": ["The structure was relaxed as a metal's, since r²SCAN+U leaves it no gap.", "The remaining notes are on the crystal's structure and ground state.", "The Mn ions lie on a symmetry axis and, by a rough count from the net moment, may have their d level partly filled, and no run started from a Jahn–Teller distortion that alternates from ion to ion. So r²SCAN+U could have missed a gap that needs such a distortion, or an order of the orbitals or charges.", "The crystal comes out as a metal with its U, which suits insulators: a U favours moments, and an order of charges or orbitals that would open a gap can be missed."]}, "run_times": {"this_property": ["HSE06 single point with band energies, 2 runs (38 atoms, 36 k-points, bands at 3 k-points, spin-polarised): 2.3 to 3.2 min each on 32 vCPUs (Intel Xeon)."]}}